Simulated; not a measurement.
{"formula": "Sr2Pt3Ga4Al", "space_group": "P-4m2", "property": "plasma frequency and Fermi velocity", "method": {"name": "r²SCAN", "program": "The DFT code and BoltzTraP2 26.3.1", "known_error": "In our tests on 28 metals, its plasma frequencies missed the measured ones by 13% in the median and were mostly too high, most of all in the magnets Fe and FeSn, at 1.7 and 2.6 times the measured."}, "notes": ["BoltzTraP2 interpolated the bands from 1672 irreducible k-points. The sums over the Fermi surface are at 300 K, without spin–orbit coupling. The plasma frequency is Drude's, unscreened. All electrons are taken to have one mean free path λ, which isn't calculated. Correlations that make electrons heavier are left out."], "structure": {"cell": {"a": 4.279, "c": 10.876}, "sites": [["Sr", "2g", 0, 0.5, 0.253], ["Pt", "1a", 0, 0, 0], ["Pt", "2g", 0, 0.5, 0.6271], ["Ga", "1c", 0.5, 0.5, 0.5], ["Ga", "1d", 0, 0, 0.5], ["Ga", "2g", 0, 0.5, 0.8632], ["Al", "1b", 0.5, 0.5, 0]], "relaxed_in": "r²SCAN", "starting_structure": "a calculated one from the Alexandria database"}, "values": {"plasma_frequency_eV": 4.86, "rms_fermi_velocity_1e5_m_per_s": 6.21, "resistivity_times_mean_free_path_1e-16_ohm_m2": 13.2, "lowest_plasma_frequency_eV": 2.85, "highest_plasma_frequency_eV": 5.6, "resistivity_times_mean_free_path_along_best_axis_1e-16_ohm_m2": 10.1, "resistivity_times_mean_free_path_along_worst_axis_1e-16_ohm_m2": 36.3}, "ground_state": {"method": "r²SCAN", "program": "dft", "energy_above_hull_meV_per_atom": 64, "magnetic_order": "none"}, "notes_on_the_results": {"notes": ["The plasma frequency is 5.60 eV in the ab plane and 2.85 along c, with a root mean square of 4.86. On their own k-mesh, these sums have 0.47 states per eV and atom at the Fermi level.", "The resistivity times λ is 10.1 × 10⁻¹⁶ Ω m² in the ab plane and 36.3 along c, with a harmonic mean of 13.2."]}, "run_times": {"this_property": ["r²SCAN single point with band energies (10 atoms, 256 k-points, bands at 50 k-points): 26 s on 4 vCPUs (AMD EPYC).", "r²SCAN single point with band energies, 9 runs (10 atoms, 256 k-points): from 14 s (bands at 105 k-points) to 32 s (bands at 320 k-points) on 16 vCPUs, summing to 4.0 min.", "BoltzTraP2, band interpolation and Boltzmann transport, 5 runs (10 atoms): from 5 s (7 bands, 50 irreducible k-points) to 30 s (8 bands, 1,672 irreducible k-points) on 4 vCPUs (AMD EPYC), summing to 54 s.", "Together these used 69 vCPU-minutes."]}}